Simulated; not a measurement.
{"material": "amorphous SiO₂/largely crystalline HfO₂ with an oxide layer of 75% Be and 25% Ga", "family": "dipole layers between amorphous silica and largely crystalline hafnia", "design": {"dopant": "Ga", "codopant": "Be", "share": 75}, "added_cations_1e14_per_cm2": {"Be": 5.44, "Ga": 1.81}, "method": "Learned potentials made this structure. NEP89 quenched the two films, and PET-MAD relaxed them, and then, with every mass set to 25 u, melted the middle of the stack at 5000 K, held it at 3200 K for 4.5 ps, cooled it to 1400 K in 9 ps and then to 100 K, and relaxed it. r²SCAN at 500 eV (PAW, Γ point, dipole correction) then relaxed it for up to 12 steps, towards 0.12 eV/Å. Atoms tagged 0 stayed where the potentials put them, and those tagged 2 moved as one body. The undoped stacks' and crystalline oxides' values were calculated beforehand in the DFT code, with the same PAW files. A threshold shift is the vacuum step of a blank, which is the same stack with a layer of HfO₂, less this stack's.", "check_against_measurements": "This method missed its check: for six elements, differences between mean shifts were 0.32 V off, where 0.25 was allowed and predicting no change gives 0.44. That supports a large change's direction, and not its size. The other quantities are unchecked. No measured shift was compared for Be. No measured shift was compared for Ga.", "limits": "There is no silicon channel, gate metal or fixed charge, and the layer was put at the interface by hand. The potentials have no explicit long-range electrostatics. PET-MAD's energies favour large dipoles more than r²SCAN's do, so it probably exaggerates differences between layers. The slab's free faces can set its gap. The melt's height is fixed by an assumed volume for each oxide, which the added thickness mostly repeats.", "note": "This is one small glass. Its step scatters from glass to glass by 0.6 to 1.2 V, depending on the layer, so only the mean of many is a prediction. A state's shares are as the DFT code divides it among the atoms, and another division would give other shares.", "zero_of_the_shifts": "The blank only adds HfO₂ to HfO₂, which should shift nothing, yet its vacuum step lies 0.26 ± 0.05 V from that of the stack with no layer, for an unknown cause. So the zero of these shifts is unsure by about that much, and those from the blank were mostly more negative than the measured ones.", "threshold_shift_of_all_cells_V": {"mean": 0.144, "standard_error": 0.078, "cells": 127, "mean_from_the_stack_with_no_layer": 0.412}, "r2SCAN": {"vacuum_step_hafnia_less_silica_eV": -1.292, "slab_gap_eV": 3.91, "highest_filled_state_shares": {"O": 0.93, "Si": 0.0, "Hf": 0.05, "Be": 0.02, "Ga": 0.01}, "lowest_empty_state_shares": {"O": 0.4, "Si": 0.0, "Hf": 0.6, "Be": 0.0, "Ga": 0.0}, "threshold_shift_V": 0.408, "largest_force_left_eV_per_angstrom": 0.065, "dopants": {"Be": {"effective_coordination_number": 2.92, "oxygen_bond_angstrom": 1.564, "share_of_its_oxygens_on_Si": 0.47, "share_of_its_oxygens_on_Hf": 0.53}, "Ga": {"effective_coordination_number": 3.95, "oxygen_bond_angstrom": 1.834, "share_of_its_oxygens_on_Si": 0.43, "share_of_its_oxygens_on_Hf": 0.43}}, "Si_O_Si_bridges": 43, "oxygens_on_one_Si": 9, "O_O_bonds": 0}, "structure_from_the_learned_potentials": {"cell_angstrom": [10.5, 10.5, 28.0], "elements": "O Si O O O O Si O O O Si O O Si O O Si Si Si O O Si O O O Si Si O Si O O O Si O O Si Si O O Si O Si O Si O O O O Si Si O O Si O O Si O O Si O O O O O O O Si O O O Si O O O Hf O O O O O Hf O O Hf O O Hf O O O Hf O O O Hf O O O Hf O Hf O O O O O O O O O O O Hf O O Hf Hf Hf O O Hf O O Hf Hf Hf Hf Hf Hf Hf O O O Hf Hf Hf O O O O O O Hf O Be O Be O O O Be O Be Ga O Ga Be O O O Be", "tags": "01001000101100110111010010110011010010011000100000010010000101110110111111221222111211221221211221211122211212222211212222212122211111112111121211111111111111111", "positions_angstrom": [[7.891, 5.193, 6.508], [9.305, 1.902, 10.783], [6.822, 0.282, 8.237], [1.609, 0.13, 8.188], [2.09, 1.455, 10.379], [0.536, 1.276, 6.066], [8.693, 3.921, 7.172], [8.406, 7.182, 8.209], [0.803, 9.482, 12.689], [0.491, 7.145, 8.101], [8.812, 4.701, 10.275], [7.85, 1.757, 10.044], [2.058, 3.404, 5.558], [9.74, 7.282, 9.148], [9.642, 6.076, 10.247], [7.226, 8.992, 10.011], [4.563, 2.6, 8.446], [2.331, 9.296, 13.445], [2.75, 3.546, 13.86], [7.314, 4.991, 10.776], [5.439, 8.671, 7.941], [10.341, 8.22, 11.909], [3.94, 5.146, 5.419], [1.858, 6.798, 5.828], [2.888, 7.385, 10.306], [4.308, 0.776, 6.118], [6.053, 5.94, 11.084], [8.753, 8.645, 12.327], [6.03, 9.64, 9.091], [7.02, 7.79, 6.035], [6.261, 9.873, 12.257], [4.41, 1.381, 11.893], [7.302, 1.797, 8.504], [10.206, 8.421, 10.265], [4.41, 7.724, 5.673], [0.564, 7.515, 6.505], [7.265, 8.735, 11.621], [9.622, 7.086, 5.877], [4.414, 2.258, 5.369], [3.264, 2.279, 11.143], [9.589, 1.027, 12.073], [1.221, 1.483, 8.99], [6.127, 2.892, 8.544], [3.434, 6.524, 6.155], [5.017, 5.224, 12.059], [3.928, 3.719, 7.492], [5.436, 10.142, 5.76], [4.317, 1.161, 7.709], [8.194, 6.815, 6.628], [3.628, 3.622, 5.903], [8.135, 2.38, 7.22], [2.461, 10.213, 14.777], [0.884, 2.815, 6.487], [3.536, 6.479, 7.765], [10.209, 1.5, 9.482], [1.424, 10.497, 6.566], [8.848, 4.271, 8.732], [2.868, 0.084, 5.83], [5.616, 8.594, 6.324], [9.473, 3.503, 11.138], [0.703, 9.109, 6.247], [6.53, 7.31, 11.829], [2.663, 3.271, 12.242], [4.835, 10.051, 10.091], [10.112, 3.799, 6.398], [4.003, 2.98, 9.898], [3.849, 6.793, 9.292], [1.507, 2.741, 8.003], [5.324, 6.269, 9.651], [5.882, 8.801, 14.862], [4.784, 10.322, 11.709], [2.692, 7.729, 13.908], [2.859, 8.573, 18.714], [9.553, 8.745, 18.298], [9.899, 0.603, 21.102], [8.151, 9.986, 20.815], [9.953, 1.125, 18.871], [6.399, 9.664, 22.626], [8.15, 7.263, 20.623], [8.146, 2.013, 20.615], [9.801, 4.94, 16.972], [0.921, 3.732, 17.48], [3.202, 3.183, 18.224], [4.648, 8.517, 22.204], [8.19, 6.427, 16.772], [0.538, 6.963, 12.607], [1.148, 8.519, 22.207], [1.147, 4.74, 20.817], [4.635, 5.511, 17.323], [4.648, 9.988, 20.812], [8.148, 3.264, 22.201], [8.808, 3.758, 18.162], [8.149, 4.738, 20.815], [10.42, 0.435, 14.743], [8.05, 7.451, 18.52], [2.899, 1.972, 22.571], [2.903, 7.223, 22.58], [6.873, 3.747, 14.153], [6.398, 5.852, 21.106], [2.861, 0.736, 18.924], [7.408, 7.284, 15.104], [3.832, 8.091, 16.566], [4.646, 4.739, 20.816], [6.395, 7.224, 22.575], [6.397, 1.972, 22.569], [2.733, 6.034, 18.954], [2.317, 5.105, 14.118], [4.644, 7.264, 20.62], [5.509, 6.328, 14.832], [4.646, 2.013, 20.615], [9.895, 1.971, 22.574], [1.148, 9.988, 20.814], [2.898, 0.603, 21.1], [1.145, 7.266, 20.625], [8.12, 6.04, 13.895], [6.467, 10.323, 16.086], [8.15, 8.516, 22.206], [8.043, 2.052, 18.506], [2.897, 9.665, 22.627], [1.145, 2.015, 20.617], [4.647, 3.264, 22.201], [9.9, 9.663, 22.631], [9.896, 7.221, 22.583], [9.841, 10.118, 16.556], [9.898, 5.854, 21.109], [0.942, 7.566, 18.432], [1.146, 3.266, 22.203], [6.4, 0.601, 21.099], [2.897, 5.854, 21.108], [2.805, 9.852, 17.116], [1.018, 8.893, 16.85], [6.112, 3.263, 18.121], [6.415, 0.828, 19.047], [2.651, 4.909, 17.33], [4.611, 7.343, 18.378], [4.718, 1.824, 18.494], [6.397, 4.412, 22.629], [6.389, 5.986, 18.994], [8.352, 9.058, 15.669], [9.354, 4.211, 15.292], [4.383, 3.443, 14.312], [9.897, 4.411, 22.631], [1.272, 2.055, 18.463], [2.896, 4.412, 22.631], [5.832, 4.792, 18.092], [3.549, 9.551, 12.405], [1.74, 6.414, 13.449], [1.311, 0.904, 16.811], [6.323, 8.401, 17.931], [8.153, 0.793, 16.923], [10.249, 0.311, 13.212], [1.088, 6.202, 16.923], [8.232, 4.539, 14.339], [4.34, 7.734, 14.857], [6.164, 1.229, 14.894], [5.486, 4.873, 13.746], [1.415, 1.083, 15.124], [9.856, 6.224, 18.949], [4.662, 0.372, 17.025], [1.949, 2.463, 14.695], [5.852, 2.611, 14.463]]}, "structure_after_r2SCAN": {"cell_angstrom": [10.5, 10.5, 28.0], "elements": "O Si O O O O Si O O O Si O O Si O O Si Si Si O O Si O O O Si Si O Si O O O Si O O Si Si O O Si O Si O Si O O O O Si Si O O Si O O Si O O Si O O O O O O O Si O O O Si O O O Hf O O O O O Hf O O Hf O O Hf O O O Hf O O O Hf O O O Hf O Hf O O O O O O O O O O O Hf O O Hf Hf Hf O O Hf O O Hf Hf Hf Hf Hf Hf Hf O O O Hf Hf Hf O O O O O O Hf O Be O Be O O O Be O Be Ga O Ga Be O O O Be", "tags": "01001000101100110111010010110011010010011000100000010010000101110110111111221222111211221221211221211122211212222211212222212122211111112111121211111111111111111", "positions_angstrom": [[7.891, 5.193, 6.508], [9.266, 1.926, 10.724], [6.822, 0.282, 8.237], [1.609, 0.13, 8.188], [2.05, 1.429, 10.384], [0.536, 1.276, 6.066], [8.693, 3.921, 7.172], [8.406, 7.182, 8.209], [0.613, 9.356, 12.51], [0.491, 7.145, 8.101], [8.806, 4.728, 10.263], [7.808, 1.779, 10.034], [2.058, 3.404, 5.558], [9.74, 7.282, 9.148], [9.718, 6.05, 10.22], [7.161, 8.932, 10.028], [4.563, 2.6, 8.446], [2.122, 9.186, 13.246], [2.432, 3.431, 13.766], [7.317, 5.132, 10.694], [5.439, 8.671, 7.941], [10.126, 8.11, 11.886], [3.94, 5.146, 5.419], [1.858, 6.798, 5.828], [2.726, 7.246, 10.313], [4.308, 0.776, 6.118], [5.989, 5.937, 11.088], [8.568, 8.574, 12.356], [6.03, 9.64, 9.091], [7.02, 7.79, 6.035], [6.138, 9.904, 12.237], [4.282, 1.403, 11.916], [7.302, 1.797, 8.504], [10.047, 8.43, 10.269], [4.41, 7.724, 5.673], [0.564, 7.515, 6.505], [7.096, 8.739, 11.63], [9.622, 7.086, 5.877], [4.414, 2.258, 5.369], [3.183, 2.315, 11.119], [9.466, 0.959, 11.938], [1.221, 1.483, 8.99], [6.127, 2.892, 8.544], [3.434, 6.524, 6.155], [4.936, 5.081, 11.911], [3.928, 3.719, 7.492], [5.436, 10.142, 5.76], [4.317, 1.161, 7.709], [8.194, 6.815, 6.628], [3.628, 3.622, 5.903], [8.135, 2.38, 7.22], [2.062, 10.072, 14.586], [0.884, 2.815, 6.487], [3.536, 6.479, 7.765], [10.188, 1.555, 9.43], [1.424, 10.497, 6.566], [8.848, 4.271, 8.732], [2.868, 0.084, 5.83], [5.616, 8.594, 6.324], [9.409, 3.512, 11.144], [0.703, 9.109, 6.247], [6.337, 7.328, 11.929], [2.485, 3.351, 12.128], [4.813, 10.092, 10.068], [10.112, 3.799, 6.398], [3.967, 2.971, 9.885], [3.752, 6.744, 9.315], [1.507, 2.741, 8.003], [5.27, 6.374, 9.68], [5.423, 8.538, 14.549], [4.656, 10.34, 11.689], [2.401, 7.579, 13.612], [2.224, 8.395, 18.375], [8.919, 8.581, 17.972], [9.204, 0.428, 20.673], [7.456, 9.812, 20.386], [9.295, 0.945, 18.382], [5.704, 9.49, 22.198], [7.455, 7.089, 20.194], [7.452, 1.839, 20.187], [9.165, 4.788, 16.59], [0.262, 3.679, 17.248], [2.552, 2.985, 17.617], [3.953, 8.343, 21.775], [7.633, 6.286, 16.315], [0.161, 6.823, 12.659], [0.453, 8.345, 21.779], [0.453, 4.566, 20.389], [3.962, 5.327, 16.931], [3.953, 9.813, 20.384], [7.453, 3.09, 21.773], [8.078, 3.629, 17.715], [7.454, 4.564, 20.386], [9.968, 0.252, 14.512], [7.414, 7.286, 18.087], [2.205, 1.798, 22.142], [2.208, 7.049, 22.151], [6.516, 3.255, 13.924], [5.704, 5.678, 20.678], [2.208, 0.598, 18.562], [7.01, 7.11, 14.582], [3.23, 7.895, 16.227], [3.951, 4.565, 20.387], [5.7, 7.05, 22.146], [5.703, 1.798, 22.14], [2.041, 5.861, 18.487], [1.961, 4.97, 14.249], [3.95, 7.09, 20.191], [5.165, 6.073, 14.647], [3.951, 1.839, 20.186], [9.2, 1.796, 22.145], [0.453, 9.814, 20.386], [2.203, 0.428, 20.672], [0.45, 7.092, 20.196], [7.525, 5.566, 13.549], [5.868, 10.037, 15.865], [7.455, 8.342, 21.777], [7.354, 1.913, 18.081], [2.202, 9.491, 22.199], [0.45, 1.841, 20.189], [3.952, 3.09, 21.772], [9.205, 9.489, 22.202], [9.201, 7.047, 22.155], [9.246, 10.009, 16.315], [9.203, 5.68, 20.68], [0.32, 7.375, 18.034], [0.452, 3.092, 21.775], [5.705, 0.427, 20.671], [2.202, 5.68, 20.679], [2.2, 9.686, 16.798], [0.399, 8.759, 16.525], [5.45, 3.098, 17.699], [5.753, 0.663, 18.621], [1.98, 4.764, 16.77], [3.945, 7.134, 18.004], [4.044, 1.671, 18.068], [5.703, 4.238, 22.2], [5.731, 5.81, 18.562], [7.844, 8.869, 15.379], [9.006, 3.91, 14.926], [4.031, 3.299, 14.22], [9.203, 4.237, 22.202], [0.645, 1.943, 18.077], [2.201, 4.238, 22.202], [5.169, 4.624, 17.651], [3.389, 9.536, 12.299], [1.378, 6.311, 13.467], [0.756, 0.78, 16.487], [5.682, 8.256, 17.56], [7.492, 0.648, 16.517], [9.968, 0.114, 13.023], [0.409, 6.086, 16.456], [7.84, 4.105, 14.016], [3.959, 7.428, 14.643], [5.456, 0.855, 14.594], [5.328, 4.6, 13.591], [0.925, 0.944, 14.879], [9.193, 6.047, 18.54], [4.031, 0.154, 16.716], [1.54, 2.303, 14.422], [5.357, 2.272, 14.222]]}, "run_times": ["melt and quench of 2 cells with the learned potential PET-MAD, 64 runs (161 atoms): 1,880 to 5,848 s each on 4 vCPUs (AMD EPYC, Intel Xeon).", "r²SCAN relaxation, 127 runs (161 atoms): 128 to 845 s each on 16 vCPUs (AMD EPYC, Intel Xeon).", "HSE06 single point, 4 runs (161 atoms): 317 to 617 s each on 16 vCPUs (AMD EPYC)."]}